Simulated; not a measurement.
{"formula": "Fe2SbBr8", "space_group": "C2/m", "property": "electric field gradients and quadrupole couplings", "method": {"name": "r²SCAN+U+rVV10 (U = 2.5 eV on Fe)", "program": "dft", "known_error": "In our tests on 74 crystals, none a known magnet or with a U, 83 quadrupole couplings lay typically 10% from the measured ones, but small ones can be far off, and in four salts with nearly degenerate d orbitals Fe's Mössbauer splittings were mostly 1.6 to 3 times too large."}, "notes": ["The gradients are for atoms at rest. Vzz is the tensor's principal value of largest size. A coupling is the size of eQVzz/h, for the isotope's tabulated quadrupole moment Q (Stone, IAEA, INDC(NDS)-0833, 2021). A site's number counts its element's sites in the structure's order.", "Spin–orbit coupling is left out, which can move the gradients at and beside Sb. In our tests it moved some heavy elements' by next to nothing, and Bi's in Bi₂Se₃ by over half.", "The gradients are those of the magnetic state, whose order, uneven filling of the orbitals or slight distortion can give a site a gradient or an asymmetry that the structure's symmetry forbids. Where it makes a site's atoms differ, the largest is given. An NQR line leaves out the hyperfine field of that order, which would split it.", "The remaining notes are on the crystal's structure and ground state.", "In our tests on five chlorides and bromides, the gap in r²SCAN with a U was up to 1.5 eV too narrow.", "r²SCAN+U+rVV10 can choose the wrong magnetic order, or give one to a crystal that really has none."], "caution": "Some of these results are doubtful; see the notes after them.", "values": {"sites": {"Fe": {"Vzz_1e21_V_per_m2": 12.2, "asymmetry": 0.57}, "Sb": {"Vzz_1e21_V_per_m2": -3.94, "asymmetry": 0.78, "isotope": "121Sb", "quadrupole_coupling_size_MHz": 51.8, "highest_NQR_line_MHz": 14.2}, "Br1": {"Vzz_1e21_V_per_m2": 29.3, "asymmetry": 0.81, "Vzz_axis": "at 44° to its shortest bond (to Fe)", "isotope": "79Br", "quadrupole_coupling_size_MHz": 219, "highest_NQR_line_MHz": 121}, "Br2": {"Vzz_1e21_V_per_m2": 19.7, "asymmetry": 0.23, "Vzz_axis": "towards a neighbouring Fe", "isotope": "79Br", "quadrupole_coupling_size_MHz": 147, "highest_NQR_line_MHz": 74.3}, "Br3": {"Vzz_1e21_V_per_m2": 29.0, "asymmetry": 0.9, "Vzz_axis": "towards a neighbouring Sb", "isotope": "79Br", "quadrupole_coupling_size_MHz": 217, "highest_NQR_line_MHz": 122}}}, "structure": {"cell": {"a": 13.729, "b": 7.741, "c": 6.503, "beta": 91.9}, "sites": [["Fe", "4i", 0.1813, 0, 0.5966], ["Sb", "2a", 0, 0, 0], ["Br", "4i", 0.1774, 0, 0.221], ["Br", "4i", 0.3435, 0, 0.7124], ["Br", "8j", 0.083, 0.2355, 0.7426]], "relaxed_in": "r²SCAN+U+rVV10 (U = 2.5 eV on Fe)", "starting_structure": "a calculated one from the Alexandria database"}, "ground_state": {"method": "r²SCAN+U+rVV10", "program": "dft", "energy_above_hull_meV_per_atom": 94, "magnetic_order": "antiferromagnetic"}, "notes_on_the_results": {"notes": ["By Löwdin's projections, Br1's p orbital along the axis of Vzz holds 1.62 electrons, and the two across it 1.89 each on average; Br2's p orbital along the axis of Vzz holds 1.74 electrons, and the two across it 1.91 each on average; Br3's p orbital along the axis of Vzz holds 1.59 electrons, and the two across it 1.88 each on average. These counts move charge from anions to cations, so they compare only between sites with like neighbours, and to about 0.03 electron. In our tests such counts followed large changes of a gradient, but not always those of about 10%.", "Where the asymmetry is near 1, Vzz's sign and axis say little.", "The remaining notes are on the crystal's structure and ground state.", "The crystal's relaxation moved far from the starting structure.", "The electrons with a U may settle in several states, and this is the lowest that a search found in this cell."]}, "run_times": {"this_property": ["r²SCAN+U+rVV10 single point with electric field gradients (22 atoms, 72 k-points, spin-polarised): 64 s on 16 vCPUs (Intel Xeon).", "r²SCAN+U+rVV10 single point (22 atoms, 72 k-points, spin-polarised): 76 s on 16 vCPUs (Intel Xeon).", "Together these used 37 vCPU-minutes."]}}